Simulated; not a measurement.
{"formula": "Ca3AlN3", "space_group": "Cmcm", "property": "refractive index and optical absorption", "method": {"name": "r²SCAN by independent particles, moved to HSE06's gap, without excitons, local fields, phonons or spin–orbit coupling", "program": "dft", "known_error": "In our tests on 54 crystals with direct gaps over 1.2 eV, it missed the refractive index measured below the gap by 3% on average, while Abbe numbers were about a quarter too high, and absorption near the edge was often only half the measured."}, "notes": ["The onsets share the error of HSE06's gap. In our tests on 150 semiconductors to which it gave 1 to 4 eV, HSE06 missed the measured gap by 0.3 eV on average, and was up to about 1 eV too narrow in ionic ones."], "caution": "Some of these results are doubtful; see the notes after them.", "structure": {"cell": {"a": 8.556, "b": 10.292, "c": 4.996}, "sites": [["Ca", "4c", 0, 0.1022, 0.25], ["Ca", "8g", 0.2278, 0.3829, 0.25], ["Al", "4c", 0, 0.6949, 0.25], ["N", "4c", 0, 0.8771, 0.25], ["N", "8g", 0.1981, 0.6278, 0.25]], "relaxed_in": "r²SCAN", "starting_structure": "a calculated one from the Open Quantum Materials Database"}, "values": {"refractive_index_at_long_wavelengths": 2.41, "electronic_permittivity": 5.82, "refractive_index_at_589_nm": 2.72, "refractive_index_at_589_nm_by_polarisation": {"along a": 3.12, "along b": 2.49, "along c": 2.51}, "birefringence_at_long_wavelengths": 0.26, "birefringence_at_589_nm": 0.629, "abbe_number": null, "onset_of_direct_absorption_at_1_per_μm_eV": 1.35, "onset_above_band_gap_eV": 0.29, "onset_of_direct_absorption_at_10_per_μm_eV": 2.48, "direct_absorption_at_589_nm_per_μm": 5.4, "efficiency_of_an_ideal_solar_cell_0.5_μm_thick_by_direct_absorption_percent": 22.5}, "ground_state": {"method": "r²SCAN", "program": "dft", "energy_above_hull_meV_per_atom": 97, "magnetic_order": "none"}, "notes_on_the_results": {"notes": ["Every transition is moved up by 0.52 eV, which makes the least direct gap 1.28 eV, as in HSE06. The band gap in HSE06 is 1.06 eV, and without phonons nothing is absorbed between the two.", "The transition across r²SCAN's least direct gap, at Γ, is weak: its Kane energy 2|p|²/m is 0.89 eV, as a mean over polarisations (0.00 along a, 2.7 along b and 0.00 along c). The first transition at that point whose mean Kane energy is 1 eV or more lies 0.79 eV higher.", "Some polarisation reaches 1 per μm at 1.29 eV, and at 1.86 eV all of them do, a spread of 0.57 eV. By axis, it is first reached at 1.86 eV along a, 1.29 eV along b and 1.69 eV along c.", "Up to 8 eV, the mean ε₂, smoothed by 0.1 eV, has peaks of 5.5 at 3.6 eV, 5.8 at 4.7 eV, 5.0 at 6.0 eV and 4.6 at 7.4 eV.", "Light of 589 nm lies above the direct gap, so the index there is the real part of a complex one, which we haven't tested and which can change fast with the wavelength. The mean index rises by 0.0430 from 656 to 486 nm, for an Abbe number of 40.0, which doesn't count, since the crystal absorbs at or near those wavelengths.", "Sunlight (AM1.5G) offers 45.3 mA/cm² above the band gap of 1.06 eV, of which a film 500 nm thick on a mirror, with no reflection at its front, absorbs 32.4 by direct transitions. With only the radiative loss of a perfect absorber with that gap, a film's efficiency would be 22.5%.", "The remaining notes are on the crystal's structure and ground state.", "The crystal lies 97 meV per atom above another structure of this formula, one from the Materials Project in space group P2_1/c.", "At its size, the gap in r²SCAN is typically 20 to 40% too narrow, by our tests, and can be under half the real one."]}, "run_times": {"this_property": ["HSE06 single point (14 atoms, 64 k-points): 28 s on 16 vCPUs (Intel Xeon).", "r²SCAN single point with independent-particle optics (14 atoms, 144 k-points, 72-point k-mesh for the optics, 124 bands, k·p interpolation between the k-points): 93 s on 4 vCPUs (Intel Xeon).", "r²SCAN single point with independent-particle optics (14 atoms, 144 k-points, 1 k-point for the optics, 49 empty bands): 30 s on 4 vCPUs (Intel Xeon).", "Together these used 16 vCPU-minutes."]}}